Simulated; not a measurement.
{"formula": "La2Pt4AlSn3", "space_group": "P-4m2", "property": "relaxed structure and formation energy", "method": {"name": "r²SCAN", "program": "our DFT code", "known_error": "On alloys and other crystals with few anions or none in our tests, it missed measured formation enthalpies by 0.05 eV per atom and volumes by 1.5% on average. Its competing phases and elements may have used any of our builds. Put on one zero, their energies agreed within 0.13 meV per atom in nine of ten, but about one magnetic run in fifty ended in another state."}, "notes": ["A learned potential took the relaxation's first steps, and DFT finished it. No distortion of lower symmetry was looked for, except any that an order of spins or orbitals brings, so the crystal may be unstable against one.", "The values with spin–orbit coupling rest on a further run, with no atom moved. All the others leave it out. In our tests on six compounds, our DFT code and VASP differed by 0.01 eV per atom on average in the coupling's effect on the formation energy.", "The hull is built from a list of measured and predicted phases of these elements, in the same method. Most of those were relaxed by a learned potential and then loosely by DFT, which in a few left the potential's cell as it was.", "In our tests the cohesive energies of 22 transition metals missed by 0.4 eV per atom on average, and a compound carries its elements' errors in proportion.", "The states at the Fermi level are averaged over about 0.1 eV.", "A label such as Pt1 counts that element's sites, in the structure's order.", "The formation energy is relative to double hcp La, fcc Pt, fcc Al and grey Sn.", "Our list of phases has no other structure of this formula, so none was compared.", "r²SCAN puts grey tin, the reference for Sn, about 0.1 eV per atom too far below white tin, the metal (against the real difference in Mehl et al., arXiv:2010.07168). So a metal's formation energy can be about 0.1 eV too high for each Sn atom, as our fit to measured intermetallics also finds, with a wide scatter. That changes its energy above the hull only where elemental Sn is a competing phase."], "structure": {"cell": {"a": 4.544, "c": 10.649}, "sites": [["La", "2g", 0, 0.5, 0.2512], ["Pt", "1a", 0, 0, 0], ["Pt", "1b", 0.5, 0.5, 0], ["Pt", "2g", 0, 0.5, 0.6231], ["Al", "1c", 0.5, 0.5, 0.5], ["Sn", "1d", 0, 0, 0.5], ["Sn", "2g", 0, 0.5, 0.8688]], "relaxed_in": "r²SCAN", "before_relaxation": {"source": "a guess, made by putting other elements into a known structure and scaling its cell", "space_group": "P-4m2", "cell": {"a": 4.582, "c": 10.631}, "sites": [["La", "2g", 0, 0.5, 0.2521], ["Pt", "1a", 0, 0, 0], ["Pt", "1b", 0.5, 0.5, 0], ["Pt", "2g", 0, 0.5, 0.6305], ["Al", "1c", 0.5, 0.5, 0.5], ["Sn", "1d", 0, 0, 0.5], ["Sn", "2g", 0, 0.5, 0.8739]]}}, "values": {"formation_energy_eV_per_atom": -1.023, "energy_above_hull_meV_per_atom": 43, "cohesive_energy_eV_per_atom": 5.42, "band_gap_eV": 0.0, "states_at_fermi_level_per_eV_per_atom": 0.52, "unenhanced_sommerfeld_coefficient_mJ_per_K2_per_mol_of_atoms": 1.23, "density_g_per_cm3": 10.89, "volume_Å3_per_atom": 21.98, "magnetic_order": "none", "formation_energy_with_spin_orbit_eV_per_atom": -1.0, "band_gap_with_spin_orbit_eV": 0.0, "states_at_fermi_level_with_spin_orbit_per_eV_per_atom": 0.52, "dimensions_of_bonding": 3, "is_polar": false, "nearest_neighbours_Å": {"Pt–Al": 2.62, "Pt–Sn": 2.62, "La–Sn": 3.46}, "neighbours": {"La": "6 Sn (4 at 3.46 and 2 at 3.49 Å), 8 Pt (4 at 3.48 and 4 at 3.51 Å) and 2 Al at 3.49 Å [1 more Sn at 4.07 Å]", "Pt1 and Pt2": "4 Sn at 2.67 Å, 4 Pt at 3.21 Å and 4 La at 3.51 Å", "Pt3": "3 Sn at 2.62 Å, 2 Al at 2.62 Å and 4 La at 3.48 Å", "Al": "4 Pt at 2.62 Å, 4 Sn at 3.21 Å and 4 La at 3.49 Å [distorted cuboctahedron]", "Sn1": "4 Pt at 2.62 Å, 4 Al at 3.21 Å and 4 La at 3.49 Å", "Sn2": "5 Pt (1 at 2.62 and 4 at 2.67 Å) and 4 La at 3.46 Å [1 more La at 4.07 Å]"}, "lowest_mixture_of_other_formulas": [{"formula": "LaPt2Sn2", "space_group": "P2_1/c", "share_of_atoms": 0.5, "formation_energy_eV_per_atom": -0.991, "structure_is_by_analogy": true}, {"formula": "LaPtSn", "space_group": "P-62m", "share_of_atoms": 0.3, "formation_energy_eV_per_atom": -1.159, "structure_is_from": "the Materials Project"}, {"formula": "PtAl", "space_group": "P2_13", "share_of_atoms": 0.2, "formation_energy_eV_per_atom": -1.11, "structure_is_from": "the Materials Project"}], "energy_above_that_mixture_meV_per_atom": 43}, "notes_on_the_results": {"notes": ["No lower state came from starting with parallel or opposed spins."]}, "run_times": {"relaxation_and_ground_state": ["The learned potential PET-MAD, first guess at the structure, which DFT may not use (10 atoms): 14 s on 4 vCPUs (AMD EPYC).", "Our DFT code, r²SCAN single point, 8 runs: from 17 s (10 atoms, 144 k-points, light settings) to 57 s (20 atoms, 72 k-points, spin-polarised, light settings) on 4 vCPUs (AMD EPYC), summing to 3.9 min.", "Our DFT code, r²SCAN single point, 2 runs (20 atoms, 72 k-points, spin-polarised, light settings): 23 to 26 s each on 16 vCPUs (AMD EPYC).", "Our DFT code, r²SCAN relaxation (10 atoms, 192 k-points, 5 steps): 13 s on 16 vCPUs (AMD EPYC).", "Our DFT code, r²SCAN single point with band energies (10 atoms, 196 k-points, bands at 121 k-points): 15 s on 16 vCPUs (AMD EPYC).", "Our DFT code, r²SCAN single point with density of states (10 atoms, 147 k-points, 1,176-point k-mesh for the density of states): 17 s on 16 vCPUs (AMD EPYC).", "Our DFT code, r²SCAN+SOC single point with density of states (10 atoms, 147 k-points, 1,176-point k-mesh for the density of states): 45 s on 16 vCPUs (AMD EPYC).", "Together these used 53 vCPU-minutes."]}}